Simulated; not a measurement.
{"formula": "LaRuGa5", "space_group": "P4/mmm", "property": "orbital make-up of the electronic states", "method": {"name": "r²SCAN, with Löwdin's projections of the states", "program": "our DFT code", "known_error": "In our tests on 61 crystals, our DFT code and VASP agreed within 0.05 eV on a centre and 1 point on a share nine times in ten, but another choice of orbitals often changes a share by 10 to 60% of itself, and typically moves a centre by 0.1 eV, or by 0.3 for an early metal's d and 0.7 for a metal's p."}, "notes": ["Our DFT code projects the states on free atoms' orbitals, made orthogonal by Löwdin's method, and our own script averages over energy, so counts and shares are approximate.", "A shell's centre is the mean energy of the middle 80% of its filled states, over all its element's atoms, and its marks are the means around their 10% and 90% points. Its count includes its share of the bonds, so a formally empty shell has one too.", "Energies are from the Fermi level, and states are counted down to −12 eV, or −17 for La 5d, Ga 4s and Ga 4p. A shell may have gaps between its marks, so its centre is a mean and needn't be a level. Weight in a distant band can pull a mark far out, and the centre too.", "Densities of states are of both spins, and are converged to about 5%, except beside narrow peaks and in dips. Those at the Fermi level are averaged over about 0.1 eV, so beside a steep edge they take in its tail.", "The rest of the states lies in shells that aren't named, such as most elements' outer s, or in no orbital, as between the atoms. Most metals' empty p shells aren't projected on, so their neighbours' counts and shares take in part of that weight.", "The d shell of La is wide enough to take in part of the neighbours' states, so its weight in the filled states and at the Fermi level can be too high.", "The f shell of La is empty in the free atom, so its count is mixed in from other states, and its weight in the filled states and at the Fermi level depends much on the projection."], "values": {"filled_shells": {"La 5d": {"electrons_per_atom": 2.6, "centre_eV": -2.55, "lower_mark_eV": -6.5, "upper_mark_eV": -0.6}, "La 4f": {"electrons_per_atom": 0.2, "centre_eV": -1.49, "lower_mark_eV": -4.7, "upper_mark_eV": -0.2}, "Ru 4d": {"electrons_per_atom": 7.5, "centre_eV": -2.21, "lower_mark_eV": -4.7, "upper_mark_eV": -0.7}, "Ga 4s": {"electrons_per_atom": 1.1, "centre_eV": -6.07, "lower_mark_eV": -8.7, "upper_mark_eV": -2.8}, "Ga 4p": {"electrons_per_atom": 1.8, "centre_eV": -3.09, "lower_mark_eV": -8.6, "upper_mark_eV": -0.7}}, "states_at_the_fermi_level_per_eV_per_atom": 0.32, "mean_states_per_eV_per_atom_in_ranges_from_the_fermi_level": {"−1.5 to 0 eV": 0.6, "−0.3 to 0 eV": 0.35, "0 to 0.3 eV": 0.34, "0 to 1.5 eV": 0.4}, "shares_at_the_fermi_level_percent": {"Ga 4p": 48, "Ru 4d": 25, "La 5d": 15, "Ga 4s": 6, "La 4f": 4, "the rest": 3}, "states_at_the_fermi_level_per_eV_per_atom_of_its_element": {"La 5d": 0.33, "La 4f": 0.085, "Ru 4d": 0.54, "Ga 4s": 0.028, "Ga 4p": 0.21}}, "structure": {"cell": {"a": 4.398, "c": 7.064}, "sites": [["La", "1a", 0, 0, 0], ["Ru", "1b", 0, 0, 0.5], ["Ga", "1c", 0.5, 0.5, 0], ["Ga", "4i", 0, 0.5, 0.3155]], "relaxed_in": "r²SCAN", "starting_structure": "a calculated one from the Open Quantum Materials Database"}, "ground_state": {"method": "r²SCAN", "program": "our DFT code", "energy_above_hull_meV_per_atom": 100, "magnetic_order": "none"}, "notes_on_the_results": {"notes": ["Within 1.5 eV of the Fermi level the density of states, per eV and atom and averaged over about 0.1 eV, is highest (1.23) at −0.90 eV. It stays above half of that from −1.18 to −0.68 eV. Within 1.5 eV of the Fermi level it is lowest (0.29) at +0.40 eV."]}, "run_times": {"this_property": ["Our DFT code, r²SCAN single point with density of states (7 atoms, 320 k-points, 2,250-point k-mesh for the density of states): 36 s on 4 vCPUs (AMD EPYC)."]}}